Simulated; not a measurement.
{"formula": "LaS", "space_group": "Fm-3m", "property": "the optical frequencies, with the atoms that move in each", "method": {"name": "lattice dynamics at Γ, starting from the crystal as relaxed in PBE+D3", "program": "our DFT code", "run_in": "PBE+D3", "as_run": ["Our DFT code calculated the vibrations at Γ by perturbation theory in PBE+D3, for the relaxed crystal."], "in_general": "The harmonic frequencies at the zone centre of the primitive cell are calculated in the ground state's own method and magnetic order, for a metal or an insulator. They leave out the longitudinal shift, anharmonicity and the rest of the zone, so they can't show that a crystal is stable. Against 15 or more crystals' measurements, r²SCAN's and HSE06's highest frequency was typically 2 or 3% off, more if soft. Our DFT code gives the force constants, or VASP the forces on displaced atoms, from which our own scripts take them. The scripts impose the crystal's symmetry and the acoustic sum rule, and find the modes."}, "notes": ["Our DFT code calculated the vibrations at Γ by perturbation theory in PBE+D3, for the relaxed crystal."], "values": {"lowest_optical_vibration_at_Γ_in_cm⁻¹": 267, "highest_vibration_at_Γ_without_the_longitudinal_shift_in_cm⁻¹": 267}, "structure": {"cell": {"a": 5.818}, "sites": [["La", "4a", 0, 0, 0], ["S", "4b", 0.5, 0.5, 0.5]], "relaxed_in": "PBE+D3", "starting_structure": "a measured one from the Crystallography Open Database"}, "notes_on_the_results": {"notes": ["Optical vibrations at Γ in cm⁻¹: 267 (×3). Its kinetic energy is 81% S and 19% La.", "Each element's frequency in cm⁻¹, if one of its atoms moved in every primitive cell, all in step, with the other atoms held, as a root mean square over sites and directions: La 116 and S 241. The root mean square of all the frequencies at Γ, with the three acoustic ones as zero, is 189 cm⁻¹."]}, "run_times": {"this_calculation": ["Our DFT code, PBE+D3 DFPT Γ-point phonons with their ground state (2 atoms, 16×16×16 k-mesh): 15 s on 4 vCPUs (Intel Xeon)."]}}